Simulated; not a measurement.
{"formula": "As2Se3", "space_group": "P2_1/c", "property": "a calculation that gave no result", "of": {"calculation": "a search for hops in a learned potential", "settings": {"ion": "Se", "by": "interstitial"}}, "method": {"name": "a search for hops in a learned potential, for the crystal as relaxed in r²SCAN+rVV10", "program": "UPET 0.3.1, and the DFT code"}, "notes": ["The remaining notes are on the crystal's structure and ground state.", "The gap in r²SCAN+rVV10 is typically 20 to 30% too narrow, by our tests."], "caution": "Some of these results are doubtful; see the notes after them.", "structure": {"cell": {"a": 4.327, "b": 10.001, "c": 12.799, "beta": 109.23}, "sites": [["As", "4e", 0.1074, 0.1756, 0.4892], ["As", "4e", 0.374, 0.1972, 0.7646], ["Se", "4e", 0.1291, 0.6195, 0.5972], ["Se", "4e", 0.3164, 0.0914, 0.3468], ["Se", "4e", 0.4409, 0.7022, 0.3782]], "relaxed_in": "r²SCAN+rVV10", "starting_structure": "a measured one from the Crystallography Open Database"}, "ground_state": {"method": "r²SCAN+rVV10", "program": "dft", "energy_above_hull_meV_per_atom": 0, "magnetic_order": "none"}, "notes_on_the_results": {"notes": ["No barrier is given for interstitial Se, since the search in the learned potential failed to reach the saddle of a hop that may decide the barrier, and a second search, in PET-OMat, gave no sound path either. So DFT had no sound path to calculate. The search ran in the learned potential PET-MAD, in a supercell of 80 atoms that repeats every 13.2 Å, with the crystal's lattice held. The interstitial and its saddles were then relaxed again in a cell of 320 atoms (20.0 Å), whose energies are given. The potential has no notion of charge. The interstitial can rest in several forms. The lowest turned up only along one of the paths, and is a pair of Se atoms 2.42 Å apart that share one Se2 site. Form A, which is 0.05 eV higher, is a pair of Se atoms 2.27 Å apart that share one Se2 site. Form B, which is 0.27 eV higher, is at (0.63, 0.01, 0.36), with 3 As at 2.75 to 2.90 Å and 1 Se at 2.29 Å. Form C, which is 0.60 eV higher, is at (0.11, 0.45, 0.22), with 1 As at 2.27 Å and 1 Se at 2.73 Å. Form D, which is 0.60 eV higher, is at (0.50, 0.00, 0.00), with 4 As at 3.49 to 3.87 Å, 4 Se at 2.63 to 2.68 Å and 2 more Se at 3.23 Å. Energies are counted from the interstitial's lowest form. The interstitial's lowest hops are one from form B to form C, of 1.89 Å, with its saddle at 0.77 eV in the smaller cell; one from form A to form C, in which 2 atoms move together, by 2.71 and 1.08 Å, at 0.78 eV; one from form A to form B, in which 2 atoms move together, by 1.74 and 1.08 Å, at 0.84 eV; one from form A to form B, in which 2 atoms move together, by 2.91 and 1.27 Å, at 0.85 eV; one from form B to form B, of 4.10 Å, at 0.86 eV. A saddle that is given only for the smaller cell couldn't be followed into the larger. Of 40 candidate hops, 7 were followed to a saddle. As the potential relaxes them, without DFT, the hops that it followed to a saddle cross the crystal along c at 0.98 eV, which is at best an upper limit. That figure doesn't count as a value. Halfway along, and roughly relaxed by the potential in the smaller cell, one hop whose saddle wasn't reached lies at 0.23 eV. The search broke down there, so that is no result. The search was then repeated with PET-OMat as the potential. As the potential relaxes them, without DFT, the hops that it followed to a saddle cross the crystal along a at 0.58 eV, which is at best an upper limit. That figure doesn't count as a value. Halfway along, and roughly relaxed by the potential in the smaller cell, 2 hops whose saddles weren't reached lie at 0.03 eV (though its saddle is probably over 0.22) and 0.06 eV (though its saddle is probably over 0.22). The search broke down there, so that is no result. One of their bands had its highest image at 0.50 eV when given up, which is no result either. Every barrier, place, length and energy here, but the perfect crystal's, comes from structures that the learned potential relaxed and DFT didn't. Fixed settings of the search for hops, unless a run says otherwise: BFGS relaxes the defect's forms to 0.015 eV/Å or for 150 steps, whichever comes first. A band starts with 5 to 9 images between its ends, and has springs of 1 eV/Å² and the improved tangent. FIRE moves it to 0.3 eV/Å or for 25 steps, and then, with its top image climbing and looser limits for the others, to 0.04 eV/Å or for 80 steps. A band that passes a resting place is split there. A top image that hasn't settled is then moved on its own, by BFGS. A hop is given up if its ends relax to other places, if over 0.12 eV/Å is left on its top image, or if an atom jumps over 2.2 Å between images. In a larger cell BFGS relaxes each form and saddle to 0.01 eV/Å or for 110 steps, with a saddle kept from moving along its band. Any band still running 120 minutes into the search is stopped, and so is any relaxation at 180 minutes. Within one search, any second potential only recalculates the energies, with no atom moved, and its figures aren't given here.", "In hindsight, the atoms don't move in step in the hop whose moves are 2.71 and 1.08 Å, though they're said to move together. At the top of its path, at least one of them has under a third of the fastest one's pace, for the length of its move."]}, "run_times": {"this_calculation": ["The learned potential PET-MAD, relaxations and nudged elastic bands for an interstitial's hops (81 atoms, at least 7 paths, minima and saddles relaxed again with 321 atoms): 88 min on 16 vCPUs (AMD EPYC).", "The learned potential PET-OMat, relaxations and nudged elastic bands for an interstitial's hops (81 atoms, at least 14 paths, minima and saddles relaxed again with 321 atoms): 77 min on 16 vCPUs (AMD EPYC).", "Together these used 44 vCPU-hours."]}}